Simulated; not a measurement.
{"formula": "RbLaCo2Cl8", "space_group": "R-3", "property": "relaxed structure and formation energy", "method": {"name": "r²SCAN+U+rVV10 (U = 2.3 eV on Co)", "program": "dft", "known_error": "On oxides and halides with a U in our tests, it missed measured formation enthalpies by 0.03 eV per atom and volumes by 2% on average. Its competing phases and elements may have used any of our builds. Put on one zero, their energies agreed within 0.13 meV per atom in nine of ten, but about one magnetic run in fifty ended in another state."}, "notes": ["A learned potential took the relaxation's first steps, and DFT finished it. No distortion of lower symmetry was looked for, except any that an order of spins or orbitals brings, so the crystal may be unstable against one.", "The hull is built from a list of measured and predicted phases of these elements, in the same method. Most of those were relaxed by a learned potential and then loosely by DFT, which in a few left the potential's cell as it was.", "The energies of the metals with a U, and of O₂, F₂ and Cl₂, each have a shift that is fitted to measured formation enthalpies.", "A label such as Cl1 counts that element's sites, in the structure's order.", "The formation energy is relative to bcc Rb, double hcp La, Co's fitted energy and Cl₂'s fitted energy.", "Our list of phases has no other structure of this formula, so none was compared.", "In our tests on five chlorides and bromides, the gap in r²SCAN with a U was up to 1.5 eV too narrow.", "r²SCAN+U+rVV10 can choose the wrong magnetic order, or give one to a crystal that really has none."], "caution": "Some of these results are doubtful; see the notes after them.", "values": {"formation_energy_eV_per_atom": -1.753, "energy_above_hull_meV_per_atom": 94, "band_gap_eV": 3.23, "gap_is_direct": false, "least_direct_gap_eV": 3.26, "density_g_per_cm3": 3.15, "volume_Å3_per_atom": 27.51, "magnetic_order": "antiferromagnetic", "kind_of_order_is_decided_in_this_method": false, "net_moment_μB_per_formula_unit": 0.0, "dimensions_of_bonding": 3, "is_polar": false, "nearest_neighbours_Å": {"Co–Cl": 2.2, "La–Cl": 2.8, "Rb–Cl": 3.59}, "neighbours": {"Rb": "12 Cl (6 at 3.59 and 6 at 3.73 Å) [RbCl₁₂ cuboctahedron]", "La": "6 Cl at 2.80 Å [LaCl₆ octahedron]", "Co": "4 Cl (1 at 2.20 and 3 at 2.30 Å) [CoCl₄ tetrahedron]", "Cl1": "1 Co at 2.20 Å and 3 Rb at 3.73 Å", "Cl2": "1 Co at 2.30 Å, 1 La at 2.80 Å and 1 Rb at 3.59 Å"}, "lowest_mixture_of_other_formulas": [{"formula": "RbCoCl3", "space_group": "P6_3/mmc", "share_of_atoms": 0.417, "formation_energy_eV_per_atom": -1.568, "structure_is_from": "the Materials Project"}, {"formula": "LaCl3", "space_group": "P6_3/m", "share_of_atoms": 0.333, "formation_energy_eV_per_atom": -2.787, "structure_is_from": "the Materials Project"}, {"formula": "CoCl2", "space_group": "R-3m", "share_of_atoms": 0.25, "formation_energy_eV_per_atom": -1.06, "structure_is_from": "the Materials Project"}], "energy_above_that_mixture_meV_per_atom": 94}, "structure": {"cell": {"a": 6.455, "c": 27.452}, "sites": [["Rb", "3a", 0, 0, 0], ["La", "3b", 0, 0, 0.5], ["Co", "6c", 0, 0, 0.2553], ["Cl", "6c", 0, 0, 0.3355], ["Cl", "18f", -0.0119, 0.3489, 0.4413]], "relaxed_in": "r²SCAN+U+rVV10 (U = 2.3 eV on Co)", "before_relaxation": {"source": "a calculated one from the Alexandria database", "space_group": "R-3", "cell": {"a": 6.581, "c": 29.493}, "sites": [["Rb", "3a", 0, 0, 0], ["La", "3b", 0, 0, 0.5], ["Co", "6c", 0, 0, 0.2494], ["Cl", "6c", 0, 0, 0.3235], ["Cl", "18f", 0.0018, 0.3453, 0.4434]]}}, "notes_on_the_results": {"notes": ["The lowest orders that were compared lie within 1 meV per magnetic atom of each other, so in this method the crystal would order only below about 10 K, if at all, unless other pairs of spins couple more strongly.", "Through its 6 Cl, La shares corners with 6 Co. Through its 4 Cl, Co shares corners with 3 La. That count leaves out Rb.", "The magnetic order is undecided, since the lowest states are too close to rank with confidence.", "The gap depends on the order: in r²SCAN+U+rVV10 and on the same k-points, another state, with a net moment of 6.0 μB per formula unit, has a gap that is 0.13 eV narrower.", "Occupations of the d shells' natural orbitals, out of 1 for each spin, with U = 2.3 eV on Co: Co, majority 1.00 × 4, 0.99 and minority 0.99 × 2, 0.13, 0.10 × 2.", "The electrons with a U may settle in several states, and this is the lowest that a search found in this cell.", "The band gap is indirect, from a point near k = (0.67, −0.36, 0.48) to the zone-boundary point k = (0, 0, 1.5). The least direct gap lies at a point near k = (0.67, −0.36, 0.48). Here k is in the reciprocal axes of the conventional cell."]}, "run_times": {"relaxation_and_ground_state": ["The learned potential PET-OMat, first guess at the structure, which DFT may not use (12 atoms): 13 s on 4 vCPUs (AMD EPYC).", "r²SCAN+U+rVV10 single point, 7 runs (12 atoms, spin-polarised): from 5 s (25 k-points, light settings) to 8 s (32 k-points, light settings) on 4 vCPUs (AMD EPYC), summing to 47 s.", "r²SCAN+U+rVV10 single point, 15 runs (spin-polarised): from 4 s (24 atoms, 16 k-points, light settings) to 21 s (24 atoms, 49 k-points, light settings) on 16 vCPUs, summing to 2.3 min.", "r²SCAN+U+rVV10 search for the lowest filling of the orbitals, 2 runs (12 atoms, 16 k-points, spin-polarised, light settings): 17 to 96 s each on 4 vCPUs (AMD EPYC).", "r²SCAN+U+rVV10 relaxation, 2 runs (12 atoms, 32 k-points, spin-polarised): 5 s (2 steps) and 9 s (8 steps) on 16 vCPUs (AMD EPYC).", "r²SCAN+U+rVV10 single point (12 atoms, 32 k-points, light settings): 12 s on 4 vCPUs (AMD EPYC).", "r²SCAN+U+rVV10 single point with band energies, 3 runs (12 atoms, 196 k-points, spin-polarised): from 10 s (bands at 15 k-points) to 16 s (bands at 51 k-points) on 16 vCPUs (AMD EPYC), summing to 38 s.", "Together these used 63 vCPU-minutes."]}}